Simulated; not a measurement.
{"formula": "V2O5", "space_group": "C2/c", "property": "lattice thermal conductivity", "of": {"temperature_K": 600}, "method": {"name": "the phonons' Boltzmann equation with three-phonon, four-phonon and isotope scattering, and wave-like tunnelling between branches, on forces from r²SCAN", "program": "The DFT code, phono3py 4.13 and FourPhonon 1.3, with our own scripts for the force constants", "known_error": "In our test of r²SCAN near 300 K on 7 crystals with such strongly damped phonons, it was typically a factor of 1.4 from the measured value, and mostly too low."}, "notes": ["The conductivity is a mean over directions, for the perfect lattice as it is at 0 K, whether or not that survives to this temperature.", "The force constants were fitted to the forces in 100 randomly displaced supercells, with Born charges found by perturbation theory with r²SCAN.", "The strongest bonds set the cubic forces' share, which says little of a loosely held atom.", "The carriers' medians are weighted by the heat that each mode carries, and that of the free path needn't be the product of the other two. These medians follow whichever modes still carry the heat, so more scattering can raise them.", "Branches are counted from the lowest at each wavevector.", "The phonons' mesh has 594 wavevectors, and a listed mode's share of the heat is that of all its equivalent wavevectors together. The modes nearest Γ also stand for the longer waves that the mesh misses, so their shares, and those of the lowest frequencies, depend on the mesh.", "Tunnelling between branches is in the conductivity, and is left out of the shares of the heat and of the medians. Tunnelling isn't calculated again for any figure in grains, with one isotope or without four-phonon scattering.", "The grains' walls are taken to scatter every phonon.", "Wavevectors q are in the reciprocal axes of the conventional cell.", "The remaining notes are on the crystal's structure and ground state.", "A real form can lie above another if it is made at high pressure or temperature. DFT can also misrank two forms, as r²SCAN puts rutile above anatase, and hcp Co above bcc.", "The gap in r²SCAN is typically 20 to 30% too narrow, by our tests."], "caution": "Some of these results are doubtful; see the notes after them.", "structure": {"cell": {"a": 11.847, "b": 4.647, "c": 5.344, "beta": 103.82}, "sites": [["V", "8f", 0.1413, 0.239, 0.2401], ["O", "4e", 0, 0.1146, 0.25], ["O", "8f", 0.1094, 0.4378, 0.9822], ["O", "8f", 0.2039, 0.0679, 0.6327]], "relaxed_in": "r²SCAN", "starting_structure": "a calculated one from the Materials Project"}, "values": {"conductivity_W_per_m_K": 3.9, "conductivity_by_axis_W_per_m_K": {"a": 5.2, "b": 3.5, "c": 3.4}, "principal_conductivities_W_per_m_K": [2.9, 3.5, 5.3], "isotopically_pure_conductivity_W_per_m_K": 3.9, "conductivity_in_100_nm_grains_W_per_m_K": 3.5, "lattice_thermal_diffusivity_mm2_per_s": 1.1, "isochoric_heat_capacity_MJ_per_m3_K": 3.66, "heat_carriers": {"median_free_path_nm": 5.3, "median_speed_km_per_s": 3.8, "median_lifetime_ps": 1.3, "percent_of_heat_capacity_that_carries_half_the_heat": 1.4}, "frequency_below_which_heat_is_carried_cm-1": {"50%": 105, "90%": 421}, "percent_of_heat_by_frequency_cm-1": {"0 to 100": 46, "100 to 200": 26, "200 to 300": 11, "300 to 400": 7, "400 to 500": 2, "500 to 600": 2, "600 to 700": 2, "over 700": 4}, "percent_of_heat_by_branch": {"1": 16, "2": 26, "3": 19, "4": 5, "5": 3, "6": 3, "7 to 42": 27}, "modes_that_carry_the_most_heat": [{"branch": 3, "at": "q = (0, 1/11, 0)", "equivalent_wavevectors": 2, "frequency_cm-1": 48, "speed_km_per_s": 7.3, "lifetime_ps": 11, "percent_of_heat": 3.0}, {"branch": 2, "at": "q = (0, 0, 1/9)", "equivalent_wavevectors": 2, "frequency_cm-1": 27, "speed_km_per_s": 4.0, "lifetime_ps": 24, "percent_of_heat": 2.1}, {"branch": 2, "at": "q = (1/3, 1/11, 0)", "equivalent_wavevectors": 4, "frequency_cm-1": 54, "speed_km_per_s": 4.6, "lifetime_ps": 8.4, "percent_of_heat": 2.1}, {"branch": 2, "at": "q = (0, 1/11, 0)", "equivalent_wavevectors": 2, "frequency_cm-1": 28, "speed_km_per_s": 4.2, "lifetime_ps": 22, "percent_of_heat": 2.0}, {"branch": 3, "at": "q = (0, 0, 1/9)", "equivalent_wavevectors": 2, "frequency_cm-1": 45, "speed_km_per_s": 6.3, "lifetime_ps": 8.6, "percent_of_heat": 1.9}, {"branch": 2, "at": "q = (1/3, 0, 0)", "equivalent_wavevectors": 2, "frequency_cm-1": 41, "speed_km_per_s": 4.1, "lifetime_ps": 13, "percent_of_heat": 1.7}, {"branch": 3, "at": "q = (1/3, 0, −1/9)", "equivalent_wavevectors": 2, "frequency_cm-1": 95, "speed_km_per_s": 8.7, "lifetime_ps": 3.2, "percent_of_heat": 1.7}, {"branch": 1, "at": "q = (1/3, 0, 0)", "equivalent_wavevectors": 2, "frequency_cm-1": 36, "speed_km_per_s": 3.9, "lifetime_ps": 14, "percent_of_heat": 1.7}], "heat_capacity_weighted_anharmonic_linewidth_percent_of_frequency": 5.0, "cubic_forces_at_classical_thermal_displacements_percent_of_harmonic": 20, "four_phonon_percent_of_heat_carrying_phonons_scattering": 10, "tunnelling_percent_of_conductivity": 27}, "ground_state": {"method": "r²SCAN", "program": "dft", "energy_above_hull_meV_per_atom": 49, "magnetic_order": "none"}, "notes_on_the_results": {"notes": ["The direction of the lowest principal value lies 14° from the normal to a and b.", "The conductivity would be 9% higher without four-phonon scattering, and 1% lower in the relaxation-time approximation.", "Our own correction for the longest sound waves, which phono3py's mesh samples poorly, gives 9% of the conductivity.", "At 600 K its phonons are strongly damped. Heat then also shifts their frequencies, which is left out, and can change the value by a third or more.", "A separate calculation of its harmonic spectrum, by frozen waves, found no imaginary mode at its own wavevectors.", "The remaining notes are on the crystal's structure and ground state.", "The crystal lies 49 meV per atom above another structure of this formula, one from our own calculations in space group P4/n."]}, "run_times": {"this_property": ["Drawing of randomly displaced supercells: 2 s on 4 vCPUs (AMD EPYC).", "r²SCAN single point, 100 runs: from 7 s (56 atoms, 12 k-points) to 43 s (70 atoms, 36 k-points) on 16 vCPUs (AMD EPYC), summing to 22 min.", "r²SCAN single point, 4 runs (42 atoms, 12 k-points): 20 to 23 s each on 4 vCPUs (AMD EPYC), summing to 86 s.", "r²SCAN DFPT permittivity and Born charges with their ground state (14 atoms, 120 k-points, further k-points of its own for the field's response): 9 s on 16 vCPUs (AMD EPYC).", "phono3py and FourPhonon, phonon Boltzmann transport with three-phonon scattering and randomly sampled four-phonon processes, after a fit of force constants to given forces (14 atoms, 594 three-phonon q-points): 7.2 min on 16 vCPUs (Intel Xeon).", "Together these used 7.8 vCPU-hours."]}}